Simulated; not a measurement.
{"formula": "K2TiSi3O9·H2O", "space_group": "P2_12_12_1", "property": "point defect", "of": {"defect": "Si vacancy", "site": ["Si", "4a", 0.0848, 0.859, 0.3329]}, "method": {"name": "r²SCAN supercell at one k-point, searched from several starting structures in PBEsol, corrected for its size, and set against HSE06's band edges", "program": "VASP 6.6.1, with our DFT code for the band edges and the permittivity, and pydefect 0.10.1 for the correction"}, "notes": ["Only the nearest neighbours are listed, so longer bonds may be left out.", "The remaining notes are on the crystal's structure and ground state.", "In a wide-gap oxide of Ti, V, Nb, Ta, Mo or W, the gap in r²SCAN is typically 0 to 15% below the measured edge of absorption, by our tests."], "caution": "Some of these results are doubtful; see the notes after them.", "structure": {"cell": {"a": 7.14, "b": 9.902, "c": 12.958}, "sites": [["K", "4a", 0.1397, 0.2103, 0.3669], ["K", "4a", 0.2032, 0.066, 0.0784], ["Ti", "4a", 0.2393, 0.5452, 0.2897], ["H", "4a", 0.0314, 0.1527, 0.6195], ["H", "4a", 0.1677, 0.2711, 0.5966], ["Si", "4a", 0.0035, 0.1812, 0.827], ["Si", "4a", 0.0848, 0.859, 0.3329], ["Si", "4a", 0.2298, 0.4632, 0.0468], ["O", "4a", 0.0072, 0.4419, 0.261], ["O", "4a", 0.0157, 0.4036, 0.058], ["O", "4a", 0.0494, 0.3388, 0.8108], ["O", "4a", 0.0727, 0.699, 0.3128], ["O", "4a", 0.1053, 0.6175, 0.7703], ["O", "4a", 0.1256, 0.183, 0.5695], ["O", "4a", 0.1292, 0.6649, 0.5708], ["O", "4a", 0.1963, 0.096, 0.8508], ["O", "4a", 0.2255, 0.4841, 0.4328], ["O", "4a", 0.245, 0.4245, 0.6368]], "relaxed_in": "r²SCAN", "starting_structure": "a measured one from the Crystallography Open Database"}, "values": {"stable_charges": null, "transition_levels": null, "formation_energy_with_fermi_level_at_valence_band_top_eV": null, "formation_energy_with_fermi_level_in_mid_gap_eV": null}, "ground_state": {"method": "r²SCAN", "program": "our DFT code", "energy_above_hull_meV_per_atom": 0, "magnetic_order": "none"}, "notes_on_the_results": {"notes": ["Charges from +2 to −4 were calculated, in a supercell of 144 atoms whose images lie 12.2 Å apart. There, at one mean-value k-point, away from Γ, VASP relaxed 62 defect structures with PBEsol, and then, with r²SCAN, the best at each charge that the defect held. A relaxation stops, often at its first step in the second functional, once it is predicted to gain under 4 meV more in the first or 8 meV in the second, and that gain is counted. One that runs out of steps may have up to 50 meV left. The size correction (after Kumagai and Oba) uses a static permittivity of 8.6 to 9.6 by axis. Of two sites it is on the one that is lowest at a charge of −4, by 0.09 eV in PBEsol. Its other charges were started only there, and on another site its levels may differ.", "The band edges are HSE06's, by our DFT code, 5.4 eV apart. Aligned by the mean electrostatic potential, HSE06's valence-band top lies 0.81 eV below r²SCAN's, and its conduction-band bottom 0.55 eV above r²SCAN's, whose gap is 4.01 eV with the supercell's settings. Unless it is said below, a deep level stays put while those edges move, so its depth changes by that edge's shift.", "The defect's levels aren't settled, since at a charge of +2 and −3 a run didn't finish or didn't settle.", "The study goes on without counting those runs of the defect, so none of the numbers below is settled. As the Fermi level rises through the gap, the defect's charge goes from +2 to +1, then 0, then −1, then −2, then −4. (+2/+1) lies 1.14 eV above the valence-band top and 4.23 eV below the conduction-band bottom. (+1/0) lies 1.64 eV above the valence-band top and 3.74 eV below the conduction-band bottom. (0/−1) lies 3.06 eV above the valence-band top and 2.31 eV below the conduction-band bottom. (−1/−2) lies 3.70 eV above the valence-band top and 1.67 eV below the conduction-band bottom. (−2/−4) lies 4.08 eV above the valence-band top and 1.30 eV below the conduction-band bottom. It takes more than one electron at once (negative U), and there the charge −3 lies 0.12 eV higher.", "At a charge of −4, its 4 nearest O (at first 1.61 to 1.65 Å away) move by 0.1 to 0.5 Å outwards. At a charge of −2, its 4 nearest O (at first 1.61 to 1.65 Å away) move by up to 0.3 Å outwards, and two O have formed a bond of 1.44 Å. At a charge of −1, with one unpaired electron and 91% of the atoms' spin on three O, one O atom nearby moves 3.0 Å, into the empty site, and then has 1 O at 1.34 Å. At a charge of 0, one O atom nearby moves 2.6 Å, into the empty site, and then has 2 O at 1.40 to 1.51 Å, while one other O atom moves 1.6 Å. At a charge of +1, with one unpaired electron and 85% of the atoms' spin on two O, one O atom nearby moves 2.3 Å, into the empty site, and then has 2 O at 1.28 to 1.54 Å, while one other O atom moves 1.6 Å.", "Formation energy, not settled: 5.14 eV with the Fermi level in mid-gap (2.36 eV at the valence-band top and −1.44 eV at the conduction-band bottom), under the conditions of growth that favour the defect most, with a chemical potential, counted from the element at 0 K, of −7.28 eV for Si, in equilibrium with O₂ gas at 1000 K and 1 bar, solid KOH·H₂O from the Materials Project, solid K₂Ti₄O₉ from the Materials Project and solid K₂TiSi₂O₇ (structure by analogy). Under the conditions that favour it least, it costs 1.89 eV more. Where the energy is below zero, the defect would form until it had moved the Fermi level.", "At a charge of −1 the defect can capture a hole from the valence-band top, which frees 3.06 eV. Its luminescence isn't settled, since its levels aren't, so these numbers are only for information. The atoms then move, by 6.7 amu^½ Å in mass-weighted distance, and give 2.10 eV to phonons, so the emission peaks at 0.96 eV. Of that relaxation, 0.35 eV is the correction for the cell's size, mostly for the ions' polarisation beyond it. The motion and its forces are only those within the cell. By the forces that set off that motion, the phonons' mean energy is 40 meV, and so the Huang–Rhys factor is 53. That makes the band 0.68 eV wide at half its height in the cold, and 0.85 eV at 300 K. The two states' parabolas cross 0.11 eV up, which is the classical barrier to capture without light. Any error in HSE06's gap passes into these energies.", "At a charge of +2, −2 and −3 at least one starting structure didn't settle, or rearranged the whole cell, and is left out. It didn't settle on every site, so a lower one may have been missed. At a charge of −2 or above, the vacancy's holes can bond the anions around it in many ways. So further starting structures brought those anions together, or moved one towards the empty site. The most promising new structures, if any, were also relaxed in r²SCAN, and count where it finds them clearly lower. A still lower one isn't ruled out."], "on_the_method": {"known_error": "This sort of defect wasn't checked systematically, but donors' levels deeper than 0.1 eV were 0.4 eV from measured ones on average, and anion vacancies' 0.6 eV; formation energies were 0.5 eV off for Schottky and Frenkel pairs, nearly all in halides, and a like calculation of neutral oxygen vacancies was 0.8 eV off."}}, "run_times": {"this_property": ["Our DFT code, r²SCAN single point (72 atoms, 12 k-points): 15 s on 16 vCPUs (AMD EPYC).", "Our DFT code, HSE06 single point with band energies (72 atoms, 8 k-points, bands at 3 k-points): 5.9 min on 32 vCPUs (Intel Xeon).", "Our DFT code, r²SCAN single point with band energies (72 atoms, 24 k-points, bands at 4 k-points): 27 s on 16 vCPUs (AMD EPYC).", "Our DFT code, r²SCAN DFPT Γ-point phonons, permittivity and Born charges with their ground state (72 atoms, 12 k-points, further k-points of its own for the field's response): 11 min on 16 vCPUs (AMD EPYC).", "pydefect, finite-size charge corrections, 51 runs: 2 to 4 s each on 4 vCPUs, summing to 2.4 min.", "Its runs, timed or not, include those on the perfect crystal, and any on an element, but not those behind its hull of competing phases."]}}